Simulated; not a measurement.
{"formula": "AlF3", "space_group": "R-3c", "property": "point defect", "of": {"defect": "Al vacancy"}, "method": {"name": "r²SCAN supercell at one k-point, searched from several starting structures in PBEsol, corrected for its size, and set against HSE06's band edges, with the energies of the states that are stable or nearly so from a larger supercell of 152 atoms", "program": "VASP 6.6.1, with our DFT code for the band edges and the permittivity, and pydefect 0.10.1 for the correction", "known_error": "This sort of defect wasn't checked systematically, but donors' levels deeper than 0.1 eV were 0.4 eV from measured ones on average, and anion vacancies' 0.6 eV, and localised holes were up to 0.8 eV too deep; formation energies were 0.5 eV off for Schottky and Frenkel pairs, nearly all in halides, and a like calculation of neutral oxygen vacancies was 0.8 eV off; those tests had no larger supercell."}, "notes": ["Charges from +3 to −3 were calculated, in a supercell of 64 atoms whose images lie 9.8 Å apart. There, at one mean-value k-point, away from Γ, VASP relaxed 44 defect structures with PBEsol, and then, with r²SCAN, the best at each charge that the defect held. A relaxation stops, often at its first step in the second functional, once it is predicted to gain under 4 meV more in the first or 8 meV in the second, and that gain is counted. One that runs out of steps may have up to 50 meV left. The size correction (after Kumagai and Oba) uses a static permittivity of 4.7 to 4.9 by axis.", "At a charge of −1 or above, the vacancy's holes can bond the anions around it in many ways. So further starting structures brought those anions together, or moved one towards the empty site. The most promising new structures, if any, were also relaxed in r²SCAN, and count where it finds them clearly lower. A still lower one isn't ruled out.", "The remaining notes are on the crystal's structure and ground state.", "The gap of a halide in r²SCAN is typically 25 to 35% too narrow, by our tests."], "caution": "Some of these results are doubtful; see the notes after them.", "structure": {"cell": {"a": 4.884, "c": 12.482}, "sites": [["Al", "6b", 0, 0, 0], ["F", "18e", 0.4136, 0, 0.25]], "relaxed_in": "r²SCAN", "starting_structure": "a measured one from the Crystallography Open Database"}, "values": {"host_band_gap_eV": 10.51, "stable_charges": null, "transition_levels": [{"charges": "+2/+1", "above_valence_band_eV": null, "below_conduction_band_eV": null}, {"charges": "+1/0", "above_valence_band_eV": null, "below_conduction_band_eV": null}, {"charges": "0/-2", "above_valence_band_eV": null, "below_conduction_band_eV": null}, {"charges": "-2/-3", "above_valence_band_eV": 6.52, "below_conduction_band_eV": 3.99, "kind": "hole localised at the defect"}], "formation_energy_with_fermi_level_at_valence_band_top_eV": {"+2": 4.94, "+1": null, "0": 7.36, "-1": 10.33, "-2": 12.98, "-3": 19.5}, "formation_energy_with_fermi_level_in_mid_gap_eV": 2.47, "growth_for_these_energies": {"favours_the_defect": "most", "chemical_potentials_from_elements_at_0_K_eV": {"Al": -12.21}, "in_equilibrium_with": ["F₂ gas at 1000 K and 1 bar"]}, "opposite_growth": {"chemical_potentials_from_elements_at_0_K_eV": {"Al": 0.0}, "in_equilibrium_with": ["elemental Al"], "adds_to_formation_energy_eV": 12.21}, "unpaired_electrons": {"+2": 1, "0": 3, "-2": 1, "-3": 0}, "capture_of_a_carrier": {"charge_before": -2, "captures": "electron", "zero_phonon_line_eV": 3.99, "relaxation_energy_eV": 2.17, "mean_phonon_energy_meV": 65, "huang_rhys_factor": 33.4, "classical_barrier_to_nonradiative_capture_eV": 0.38, "emission_peak_if_radiative_eV": 1.82, "emission_width_at_300_K_eV": 0.96}}, "ground_state": {"method": "r²SCAN", "program": "our DFT code", "energy_above_hull_meV_per_atom": 0, "magnetic_order": "none"}, "notes_on_the_results": {"notes": ["Aligned by the mean electrostatic potential, HSE06's valence-band top lies 1.17 eV below r²SCAN's, and its conduction-band bottom 0.26 eV above r²SCAN's, whose gap is 9.08 eV with the supercell's settings. Unless it is said below, a deep level stays put while those edges move, so its depth changes by that edge's shift.", "With r²SCAN, VASP also relaxed the states that are stable or nearly so in a larger supercell, of 152 atoms whose images lie 12.5 Å apart, and corrected them likewise. That changed their energies by +0.09 eV at +2, −0.06 eV at 0, −0.04 eV at −1, −0.12 eV at −2 with the hole trapped, −0.15 eV at −2 with the hole trapped in another way and −0.30 eV at −3. The results include those changes, while the structures, the relaxation that follows a capture and any other state's energy are the first cell's. Counting from the valence-band top, the first cell alone gave (+2/0) unsettled at 1.28 eV; (0/−2) unsettled at 2.85 eV; (−2/−3) at 6.69 eV. A still larger cell might move (−2/−3) and the formation energy by up to as much again, either way.", "The level (+1/0) isn't given: a further electron may well be held like the one before it, but this method can't show how deeply. Whatever that state's energy, the charges +2 and 0 cross 1.21 eV above the valence-band top and 9.30 eV below the conduction-band bottom. The charge of 0 may not be stable at all, since the state at a charge of +1 may lie lower. The level (0/−2) isn't settled, since if the localised hole comes out too deep, it comes out too near the valence band. The crossing (0/−3) doesn't depend on that, and lies 4.05 eV above the valence-band top. At the level (−2/−3) the hole is localised on a single F (one with 1 Al neighbour). Its energy is taken from the orbital that it empties, in the distorted cell with that orbital filled, since r²SCAN would spread it out, and moves with the valence-band top from r²SCAN to HSE06.", "At a charge of −3, its 6 nearest F (at first 1.80 Å away) move about 0.2 Å outwards. At a charge of 0, with three unpaired electrons and 93% of the atoms' spin on six F, its 6 nearest F (at first 1.80 Å away) move by up to 0.2 Å outwards and 0.1 Å inwards. At a charge of +2, with one unpaired electron and 65% of the atoms' spin on one F, one F atom nearby moves 2.1 Å, into the empty site, and then has 2 F at 1.67 Å, while one other F atom moves 1.5 Å, and 5 atoms have between them formed 3 F–F bonds of 1.43 to 1.68 Å. At a charge of −2 the defect has the localised hole. 81% of its orbital is on one F, with 15% on another F nearby. The first F's bond to Al, of 1.66 Å, lengthens by 0.24 Å.", "At a charge of −2 the defect can capture an electron from the conduction-band bottom, which frees 3.99 eV. The atoms then move, by 3.5 amu^½ Å in mass-weighted distance, and give 2.17 eV to phonons, so the emission peaks at 1.82 eV. Of that relaxation, 0.59 eV is the correction for the cell's size, mostly for the ions' polarisation beyond it. The motion and its forces are only those within the cell. By the forces that set off that motion, the phonons' mean energy is 65 meV, and so the Huang–Rhys factor is 33. That makes the band 0.88 eV wide at half its height in the cold, and 0.96 eV at 300 K. The two states' parabolas cross 0.38 eV up, which is the classical barrier to capture without light. Any error in HSE06's gap passes into these energies. Stiff modes rule the phonons' mean energy, so the Huang–Rhys factor is a lower bound. In our tests in GaN, this method's emission peaks were 0.15 to 0.9 eV too low.", "These further numbers aren't settled. A state at a charge of +1 isn't counted, since this method can't put a further, loosely held hole on the same footing as the trapped first one. If it is counted, then by r²SCAN's own states, at +3, +2, +1, 0, −1, −2 and −3, without the trapped one, (+2/+1) lies 0.75 eV above the valence-band top, and (+1/0) lies 1.67 eV above the valence-band top.", "There is only a bound on the energy at a charge of +1, so the levels on either side aren't settled. By this method a hole also traps itself in the perfect crystal, by 1.62 eV, so no more than the rest of its depth binds it to the defect.", "These numbers aren't settled, and are only for information. The charges that came out stable are +2, 0, −2 and −3. With the Fermi level at the valence-band top, the formation energy came out at 15.20 eV or less at a charge of +1. A bound isn't a run's energy, but that of the next charge with a weakly bound carrier added. Counted from the valence-band top, the runs put the level (+2/0) at 1.21 eV and the level (0/−2) at 2.81 eV.", "F₂ is taken as no richer than at 1000 K and 1 bar, and all else is at 0 K. With the Fermi level less than 4.02 eV below the conduction-band bottom its energy is below zero, so it would form until it had pushed the Fermi level back.", "The size correction reaches 5.2 eV in the first supercell, so the energy at a charge of −3 is less sure. Each charge's spin was chosen at a k-point that splits degenerate levels, and in PBEsol unless another came close there, so a higher one may be the true one. Only the nearest neighbours are listed, so longer bonds may be left out. HSE06 often makes so wide a gap too narrow, by a few tenths of an eV or, in the widest, by over 2 eV, so levels may lie further from one edge or both than is given, and one just inside the true gap may be missed. The edges' error also passes into the formation energies of charged states, and of those with a shallow or localised carrier."]}, "run_times": {"this_property": ["Our DFT code, r²SCAN single point (8 atoms, 5×5×5 k-mesh): 4 s on 4 vCPUs (AMD EPYC).", "Our DFT code, HSE06 single point with band energies (8 atoms, 4×4×4 k-mesh, bands at 1 k-point): 8 s on 16 vCPUs (AMD EPYC).", "Our DFT code, r²SCAN single point with band energies (8 atoms, 6×6×6 k-mesh, bands at 4 k-points): 4 s on 4 vCPUs (AMD EPYC).", "Our DFT code, r²SCAN DFPT Γ-point phonons, permittivity and Born charges with their ground state (8 atoms, 5×5×5 k-mesh, further k-points of its own for the field's response): 8 s on 16 vCPUs (AMD EPYC).", "pydefect, finite-size charge corrections, 59 runs: 1 to 3 s each on 4 vCPUs, summing to 2.0 min.", "Its runs, timed or not, include those on the perfect crystal, and any on an element, but not those behind its hull of competing phases."]}}